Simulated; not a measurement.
{"material": "amorphous SiO₂/largely crystalline HfO₂ with an oxide layer of 75% Pa and 25% Ga", "family": "dipole layers between amorphous silica and largely crystalline hafnia", "design": {"dopant": "Pa", "codopant": "Ga", "share": 25}, "added_cations_1e14_per_cm2": {"Ga": 1.81, "Pa": 5.44}, "method": "Learned potentials made this structure. NEP89 quenched the two films, and PET-MAD relaxed them, and then, with every mass set to 25 u, melted the middle of the stack at 5000 K, held it at 3200 K for 4.5 ps, cooled it to 1400 K in 9 ps and then to 100 K, and relaxed it. r²SCAN at 500 eV (PAW, Γ point, dipole correction) then relaxed it for up to 12 steps, towards 0.12 eV/Å. Atoms tagged 0 stayed where the potentials put them, and those tagged 2 moved as one body. The undoped stacks' and crystalline oxides' values were calculated beforehand in the DFT code, with the same PAW files. A threshold shift is the vacuum step of a blank, which is the same stack with a layer of HfO₂, less this stack's.", "check_against_measurements": "This method missed its check: for six elements, differences between mean shifts were 0.32 V off, where 0.25 was allowed and predicting no change gives 0.44. That supports a large change's direction, and not its size. The other quantities are unchecked. No measured shift was compared for Ga. No measured shift was compared for Pa.", "limits": "There is no silicon channel, gate metal or fixed charge, and the layer was put at the interface by hand. The potentials have no explicit long-range electrostatics. PET-MAD's energies favour large dipoles more than r²SCAN's do, so it probably exaggerates differences between layers. The slab's free faces can set its gap. The melt's height is fixed by an assumed volume for each oxide, which the added thickness mostly repeats.", "note": "This is one small glass. Its step scatters from glass to glass by 0.6 to 1.2 V, depending on the layer, so only the mean of many is a prediction. A state's shares are as the DFT code divides it among the atoms, and another division would give other shares.", "zero_of_the_shifts": "The blank only adds HfO₂ to HfO₂, which should shift nothing, yet its vacuum step lies 0.26 ± 0.05 V from that of the stack with no layer, for an unknown cause. So the zero of these shifts is unsure by about that much, and those from the blank were mostly more negative than the measured ones. This layer's mean shift is negative from the blank and positive from the stack with no layer, so the calculation doesn't show which way it moves a threshold.", "threshold_shift_of_all_cells_V": {"mean": -0.136, "standard_error": 0.065, "cells": 128, "mean_from_the_stack_with_no_layer": 0.129}, "r2SCAN": {"vacuum_step_hafnia_less_silica_eV": -1.611, "slab_gap_eV": 3.113, "highest_filled_state_shares": {"Si": 0.0, "O": 0.91, "Hf": 0.03, "Pa": 0.06, "Ga": 0.0}, "lowest_empty_state_shares": {"Si": 0.0, "O": 0.12, "Hf": 0.01, "Pa": 0.87, "Ga": 0.0}, "threshold_shift_V": -0.23, "largest_force_left_eV_per_angstrom": 0.094, "dopants": {"Ga": {"effective_coordination_number": 4.0, "oxygen_bond_angstrom": 1.869, "share_of_its_oxygens_on_Si": 0.14, "share_of_its_oxygens_on_Hf": 0.43}, "Pa": {"effective_coordination_number": 5.79, "oxygen_bond_angstrom": 2.191, "share_of_its_oxygens_on_Si": 0.25, "share_of_its_oxygens_on_Hf": 0.69}}, "Si_O_Si_bridges": 41, "oxygens_on_one_Si": 14, "O_O_bonds": 0}, "structure_from_the_learned_potentials": {"cell_angstrom": [10.5, 10.5, 30.0], "elements": "Si O O O O Si Si O O O Si O Si O O Si Si O Si Si O O O O O O O Si O O Si O O O O O O O Si O Si Si O O Si O Si O O O O Si O O O O Si O O O Si O O Si O O Si O O Si Si Si O O O O Hf O O Hf Hf O O O O O Hf O O O O O Hf O O O Hf O O O O O O Hf O O Hf Hf Hf O O O O O Hf O O Hf Hf Hf O O Hf O O Hf O O O O Hf Hf O O Hf O Hf O Hf Hf O Hf Hf O Pa O O O Ga O O O Ga O O Pa O O O Pa Pa Pa O O Pa O O O O O", "tags": "11111010010010001101010101001101001111001001101010010010000111100101101111211121121112111212112221221111212212122111111222222121212211222212222211111111111111111111111111", "positions_angstrom": [[8.496, 3.058, 12.918], [2.788, 5.943, 15.917], [9.585, 7.778, 13.395], [5.506, 8.969, 10.148], [2.468, 9.541, 14.715], [1.683, 9.349, 6.111], [9.094, 7.062, 9.709], [3.358, 4.165, 8.706], [4.925, 0.256, 5.868], [8.496, 8.522, 10.056], [9.61, 0.079, 6.295], [5.833, 0.377, 8.335], [0.728, 9.882, 11.389], [0.012, 7.313, 8.987], [5.95, 8.423, 5.539], [5.747, 9.278, 8.605], [7.66, 2.076, 10.126], [7.473, 1.929, 13.428], [7.364, 8.308, 6.383], [4.81, 2.689, 10.989], [2.105, 6.207, 7.954], [3.354, 6.057, 12.416], [8.967, 1.576, 6.117], [0.798, 5.918, 12.889], [4.511, 8.769, 7.66], [2.16, 3.716, 12.856], [7.072, 8.589, 7.966], [4.584, 9.181, 6.066], [7.651, 0.499, 10.471], [1.67, 0.278, 12.332], [1.116, 0.447, 8.416], [0.9, 8.266, 11.582], [8.209, 4.13, 6.807], [3.106, 8.949, 5.388], [5.019, 5.6, 18.704], [4.83, 4.277, 11.334], [6.126, 2.545, 10.072], [7.189, 9.063, 12.196], [8.014, 2.541, 7.039], [8.266, 6.064, 8.708], [7.473, 8.523, 18.745], [0.682, 6.831, 7.582], [0.907, 7.991, 6.504], [9.679, 10.181, 11.772], [5.761, 8.459, 11.662], [1.533, 2.036, 8.401], [8.276, 9.7, 11.149], [8.243, 2.182, 8.611], [1.71, 5.137, 10.539], [2.145, 10.183, 7.423], [6.48, 2.259, 6.631], [9.456, 7.757, 14.994], [10.131, 0.107, 7.852], [10.202, 5.732, 6.926], [4.76, 1.76, 12.304], [7.892, 6.78, 6.214], [8.597, 5.654, 7.158], [3.987, 2.076, 7.441], [8.492, 9.428, 5.975], [9.439, 6.419, 11.149], [2.03, 5.144, 12.172], [3.932, 6.34, 9.892], [8.435, 2.957, 11.267], [5.31, 1.259, 7.072], [0.48, 10.253, 5.417], [3.558, 2.099, 10.112], [3.064, 2.584, 8.639], [1.138, 10.305, 9.886], [5.797, 6.828, 11.669], [2.675, 5.5, 9.274], [4.544, 5.865, 11.334], [10.446, 7.107, 12.227], [2.328, 5.562, 18.695], [2.953, 1.956, 14.819], [1.902, 9.235, 22.799], [0.406, 5.068, 20.991], [5.232, 1.44, 20.552], [5.345, 0.415, 18.845], [8.9, 9.235, 22.797], [1.169, 3.018, 14.474], [1.964, 6.433, 20.496], [3.652, 8.908, 24.611], [6.04, 2.049, 16.298], [6.223, 8.222, 19.777], [10.371, 5.024, 18.246], [1.897, 1.262, 22.597], [8.195, 5.149, 15.436], [7.559, 10.028, 15.047], [3.676, 5.211, 20.945], [5.401, 3.983, 22.797], [8.375, 7.187, 18.552], [8.902, 3.987, 22.8], [5.345, 6.499, 20.449], [3.754, 0.055, 20.935], [3.65, 1.216, 24.551], [0.15, 6.468, 24.562], [3.652, 10.348, 23.081], [10.052, 6.345, 15.634], [7.151, 6.467, 24.557], [1.902, 3.986, 22.796], [3.407, 2.547, 20.608], [0.258, 7.485, 20.232], [3.555, 7.729, 20.223], [1.768, 1.362, 20.35], [0.153, 3.657, 24.61], [8.018, 4.486, 13.625], [5.4, 7.762, 24.187], [0.15, 10.35, 23.082], [3.601, 3.925, 19.098], [7.149, 3.657, 24.612], [3.324, 0.415, 17.063], [0.15, 8.91, 24.61], [8.898, 1.263, 22.6], [0.113, 10.424, 20.89], [0.194, 9.152, 19.161], [0.457, 1.573, 15.773], [5.557, 3.071, 19.361], [6.847, 3.24, 17.793], [8.83, 0.949, 20.247], [8.9, 7.763, 24.188], [8.902, 6.514, 22.603], [3.652, 6.466, 24.559], [5.4, 2.511, 24.187], [5.398, 1.262, 22.601], [0.15, 1.216, 24.554], [4.578, 5.875, 16.675], [7.149, 8.908, 24.612], [8.12, 4.214, 19.042], [5.398, 6.51, 22.604], [7.045, 0.535, 21.004], [8.901, 2.511, 24.186], [1.9, 7.764, 24.191], [10.087, 9.07, 15.61], [7.06, 5.565, 20.978], [0.151, 5.102, 23.088], [5.402, 9.233, 22.795], [3.652, 5.1, 23.086], [7.151, 1.215, 24.558], [1.177, 6.044, 16.959], [7.151, 5.098, 23.085], [1.899, 6.514, 22.606], [1.901, 2.511, 24.183], [7.152, 10.349, 23.084], [3.65, 3.657, 24.611], [10.339, 2.819, 17.774], [1.909, 2.614, 18.584], [0.916, 4.09, 16.115], [8.66, 3.462, 16.463], [4.121, 1.935, 16.311], [10.011, 2.874, 13.44], [4.335, 7.92, 17.211], [6.539, 4.94, 16.521], [6.782, 1.175, 14.858], [8.621, 9.538, 19.376], [6.772, 9.006, 17.398], [3.542, 0.324, 13.336], [5.089, 0.222, 14.814], [7.9, 7.281, 15.255], [10.394, 2.316, 20.055], [1.31, 10.176, 16.311], [6.094, 8.672, 15.312], [9.092, 5.698, 19.973], [4.658, 8.995, 12.695], [10.47, 0.37, 17.948], [4.078, 9.348, 18.749], [1.142, 8.105, 17.621], [8.182, 1.791, 18.542], [5.313, 6.846, 15.045], [2.004, 10.125, 19.217], [4.104, 3.66, 17.119]]}, "structure_after_r2SCAN": {"cell_angstrom": [10.5, 10.5, 30.0], "elements": "Si O O O O Si Si O O O Si O Si O O Si Si O Si Si O O O O O O O Si O O Si O O O O O O O Si O Si Si O O Si O Si O O O O Si O O O O Si O O O Si O O Si O O Si O O Si Si Si O O O O Hf O O Hf Hf O O O O O Hf O O O O O Hf O O O Hf O O O O O O Hf O O Hf Hf Hf O O O O O Hf O O Hf Hf Hf O O Hf O O Hf O O O O Hf Hf O O Hf O Hf O Hf Hf O Hf Hf O Pa O O O Ga O O O Ga O O Pa O O O Pa Pa Pa O O Pa O O O O O", "tags": "11111010010010001101010101001101001111001001101010010010000111100101101111211121121112111212112221221111212212122111111222222121212211222212222211111111111111111111111111", "positions_angstrom": [[8.535, 2.89, 12.926], [2.775, 5.738, 15.956], [9.541, 7.673, 13.4], [5.496, 8.945, 10.147], [2.424, 9.434, 14.66], [1.683, 9.349, 6.111], [9.107, 7.03, 9.714], [3.358, 4.165, 8.706], [4.925, 0.256, 5.868], [8.507, 8.481, 10.068], [9.61, 0.079, 6.295], [5.833, 0.377, 8.335], [0.71, 9.86, 11.384], [0.012, 7.313, 8.987], [5.95, 8.423, 5.539], [5.747, 9.278, 8.605], [7.672, 2.024, 10.119], [7.53, 1.734, 13.422], [7.364, 8.308, 6.383], [4.817, 2.635, 10.998], [2.105, 6.207, 7.954], [3.385, 6.019, 12.422], [8.967, 1.576, 6.117], [0.832, 5.912, 12.904], [4.511, 8.769, 7.66], [2.159, 3.697, 12.915], [7.072, 8.589, 7.966], [4.584, 9.181, 6.066], [7.65, 0.441, 10.43], [1.66, 0.248, 12.343], [1.116, 0.447, 8.416], [0.881, 8.246, 11.593], [8.209, 4.13, 6.807], [3.106, 8.949, 5.388], [4.987, 5.326, 18.689], [4.823, 4.22, 11.352], [6.145, 2.511, 10.102], [7.19, 9.019, 12.176], [8.014, 2.541, 7.039], [8.266, 6.064, 8.708], [7.442, 8.274, 18.746], [0.682, 6.831, 7.582], [0.907, 7.991, 6.504], [9.669, 10.159, 11.785], [5.787, 8.386, 11.637], [1.533, 2.036, 8.401], [8.277, 9.665, 11.142], [8.243, 2.182, 8.611], [1.734, 5.117, 10.559], [2.145, 10.183, 7.423], [6.48, 2.259, 6.631], [9.413, 7.587, 14.996], [10.131, 0.107, 7.852], [10.202, 5.732, 6.926], [4.763, 1.672, 12.296], [7.892, 6.78, 6.214], [8.597, 5.654, 7.158], [3.987, 2.076, 7.441], [8.492, 9.428, 5.975], [9.463, 6.36, 11.139], [2.049, 5.116, 12.196], [3.946, 6.315, 9.897], [8.481, 2.843, 11.281], [5.31, 1.259, 7.072], [0.48, 10.253, 5.417], [3.564, 2.08, 10.103], [3.064, 2.584, 8.639], [1.134, 10.297, 9.889], [5.84, 6.758, 11.634], [2.675, 5.5, 9.274], [4.56, 5.812, 11.327], [10.445, 7.062, 12.226], [2.289, 5.265, 18.688], [2.982, 1.76, 14.8], [1.875, 8.96, 22.782], [0.366, 4.802, 20.974], [5.223, 1.193, 20.544], [5.367, 0.144, 18.859], [8.873, 8.96, 22.78], [1.211, 2.852, 14.482], [1.95, 6.143, 20.485], [3.625, 8.634, 24.594], [6.086, 1.801, 16.287], [6.162, 7.982, 19.748], [10.319, 4.807, 18.253], [1.87, 0.987, 22.58], [8.173, 4.968, 15.439], [7.507, 9.779, 15.002], [3.66, 4.936, 20.927], [5.374, 3.708, 22.78], [8.313, 6.911, 18.591], [8.875, 3.712, 22.784], [5.317, 6.221, 20.433], [3.775, -0.237, 20.894], [3.624, 0.941, 24.534], [0.123, 6.193, 24.545], [3.626, 10.073, 23.064], [10.022, 6.172, 15.629], [7.124, 6.192, 24.54], [1.875, 3.712, 22.779], [3.389, 2.265, 20.576], [0.259, 7.2, 20.164], [3.525, 7.45, 20.185], [1.728, 1.11, 20.306], [0.127, 3.382, 24.593], [8.025, 4.303, 13.636], [5.374, 7.487, 24.17], [0.123, 10.075, 23.065], [3.578, 3.639, 19.06], [7.123, 3.382, 24.595], [3.37, 0.13, 17.074], [0.123, 8.635, 24.593], [8.872, 0.988, 22.583], [0.082, 10.158, 20.862], [0.176, 8.891, 19.142], [0.488, 1.402, 15.822], [5.558, 2.81, 19.348], [6.844, 3.012, 17.781], [8.808, 0.696, 20.222], [8.873, 7.488, 24.171], [8.875, 6.239, 22.586], [3.625, 6.192, 24.542], [5.373, 2.236, 24.17], [5.372, 0.987, 22.584], [0.124, 0.942, 24.536], [4.577, 5.673, 16.66], [7.122, 8.633, 24.594], [8.152, 3.892, 19.072], [5.372, 6.235, 22.586], [7.036, 0.297, 20.986], [8.874, 2.236, 24.169], [1.873, 7.489, 24.174], [10.068, 8.885, 15.629], [7.036, 5.297, 20.948], [0.124, 4.827, 23.071], [5.375, 8.958, 22.778], [3.625, 4.825, 23.069], [7.125, 0.941, 24.541], [1.133, 5.82, 16.972], [7.125, 4.824, 23.068], [1.873, 6.239, 22.589], [1.874, 2.237, 24.166], [7.125, 10.075, 23.067], [3.624, 3.383, 24.594], [10.285, 2.559, 17.743], [1.878, 2.342, 18.57], [0.879, 3.901, 16.112], [8.648, 3.279, 16.45], [4.162, 1.643, 16.294], [10.044, 2.713, 13.462], [4.412, 7.684, 17.224], [6.529, 4.712, 16.538], [6.803, 0.952, 14.816], [8.6, 9.278, 19.366], [6.814, 8.775, 17.374], [3.56, 0.189, 13.271], [5.073, 0.077, 14.768], [7.862, 7.111, 15.268], [10.37, 2.058, 20.046], [1.305, 9.968, 16.285], [6.042, 8.466, 15.36], [9.066, 5.432, 19.986], [4.671, 8.88, 12.688], [10.503, 0.125, 17.938], [4.072, 9.113, 18.802], [1.113, 7.894, 17.57], [8.232, 1.526, 18.47], [5.34, 6.617, 15.037], [1.995, 9.836, 19.222], [4.108, 3.365, 17.101]]}, "run_times": ["melt and quench of 2 cells with the learned potential PET-MAD, 64 runs (170 atoms): 2,707 to 6,638 s each on 4 vCPUs (AMD EPYC, Intel Xeon).", "r²SCAN relaxation, 128 runs (170 atoms): 291 to 1,567 s each on 16 vCPUs (AMD EPYC, Intel Xeon).", "HSE06 single point, 4 runs (170 atoms): 476 to 1,054 s each on 16 vCPUs (AMD EPYC, Intel Xeon)."]}